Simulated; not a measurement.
{"formula": "La6Ge2Bi", "space_group": "Immm", "property": "Bader charges", "method": {"name": "r²SCAN, with Bader's analysis of the density", "program": "our DFT code", "known_error": "In our tests on over 100 crystals, our DFT code's and VASP's mean charges of an element differed by 0.01 e in the median, and by about 0.3 e at most, in perchlorates, where our DFT code's match a calculation with all the electrons."}, "notes": ["Sites are numbered by element in the order of the structure's list, and are given only where an element's atoms differ by 0.05 e or more.", "A Bader charge is not an oxidation state: in a salt it's usually smaller, and in an alloy it also counts how the atoms share the space.", "Our own script averages the atoms' charges, and gives any maximum of the density on a bond between two like atoms of a non-metal or metalloid to those atoms.", "Electrons between the atoms, as in an electride, count as an atom's unless the density has a maximum there.", "The values leave out spin–orbit coupling."], "caution": "The crystal's structure or ground state is in some doubt; see the notes after the results.", "values": {"mean_charges_e": {"La": 0.82, "Ge": -1.58, "Bi": -1.79}, "charges_of_unlike_sites_e": {"La1": 0.66, "La2": 0.87, "La3": 0.94, "Ge1": -1.53, "Ge2": -1.62}, "mean_basin_volumes_Å3": {"La": 30.3, "Ge": 29.9, "Bi": 45.5}}, "structure": {"cell": {"a": 9.89, "b": 10.329, "c": 11.237}, "sites": [["La", "8l", 0, 0.2924, 0.2392], ["La", "8m", 0.2088, 0, 0.1818], ["La", "8n", 0.281, 0.3057, 0], ["Ge", "4g", 0, 0.1247, 0], ["Ge", "4i", 0, 0, 0.3852], ["Bi", "2b", 0, 0.5, 0.5], ["Bi", "2d", 0.5, 0, 0.5]], "relaxed_in": "r²SCAN", "starting_structure": "a calculated one from the Alexandria database"}, "ground_state": {"method": "r²SCAN", "program": "our DFT code", "energy_above_hull_meV_per_atom": 94, "magnetic_order": "ferromagnetic", "kind_of_order_is_decided_in_this_method": false}, "notes_on_the_results": {"notes": ["The remaining notes are on the crystal's structure and ground state.", "The magnetic order is undecided, since the lowest states are too close to rank with confidence. DFT often gives a metal weak moments that the real one lacks, so this one's may not be real."]}, "run_times": {"this_property": ["Our DFT code, r²SCAN single point with Bader charges, 2 runs (18 atoms, 192 k-points, spin-polarised): 65 s to 3.2 min each on 16 vCPUs."]}}